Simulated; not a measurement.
{"formula": "Li2CrCl4", "space_group": "C2/m", "property": "effective masses", "method": {"name": "r²SCAN+U without spin–orbit coupling or phonons, as the bare bands' conductivity masses, averaged over each edge's carriers at 300 K", "program": "The DFT code and BoltzTraP2 26.3.1"}, "notes": ["A carrier's mass is the harmonic mean over directions.", "The distance to the next band is the least at one k-point, among the states within 0.1 eV of the edge.", "The moments are held in their order, which a real crystal may have lost at 300 K. Another order, even of nearly the same energy, can halve or double a heavy mass.", "These masses can depend strongly on the U, and with the same U two codes differed by a quarter in one of our tests. Real carriers in such a crystal may hop as small polarons, which are left out.", "The remaining notes are on the crystal's structure and ground state.", "In our tests on five chlorides and bromides, the gap in r²SCAN with a U was up to 1.5 eV too narrow.", "r²SCAN+U can choose the wrong magnetic order, or give one to a crystal that really has none."], "caution": "Some of these results are doubtful; see the notes after them.", "values": {"electron_mass_mₑ": 3.0, "electron_masses_by_direction_mₑ": {"along b": 2.0, "at 20° from [101]": 2.1, "at 17° from [10−1]": 32}, "electron_density_of_states_mass_mₑ": 4.7, "effective_density_of_conduction_states_at_300_K_per_cm3": 2.6e+20, "distance_to_the_next_conduction_band_of_its_spin_eV": 2.06, "hole_mass_mₑ": 7.2, "hole_masses_by_direction_mₑ": {"at 24° from [10−1]": 4.1, "along b": 8.1, "at 13° from [101]": 19}, "hole_density_of_states_mass_mₑ": 6.6, "effective_density_of_valence_states_at_300_K_per_cm3": 4.3e+20, "distance_to_the_next_valence_band_of_its_spin_eV": 1.01}, "structure": {"cell": {"a": 7.393, "b": 10.086, "c": 3.727, "beta": 93.33}, "sites": [["Li", "4e", 0.25, 0.25, 0], ["Cr", "2c", 0, 0, 0.5], ["Cl", "4h", 0, 0.2396, 0.5], ["Cl", "4i", 0.2427, 0, 0.9558]], "relaxed_in": "r²SCAN+U (U = 1 eV on Cr)", "starting_structure": "a calculated one from the Materials Project"}, "ground_state": {"method": "r²SCAN+U", "program": "dft", "energy_above_hull_meV_per_atom": 7, "magnetic_order": "antiferromagnetic"}, "notes_on_the_results": {"notes": ["The gap of these bands, 1.59 eV, is well under HSE06's, 3.27, but HSE06 can overstate the gaps of such compounds, so either may be the nearer.", "The magnetic cell is twice as large as the crystal's primitive cell. That folds the bands, so the next band can be the same one, brought from another wavevector.", "The remaining notes are on the crystal's structure and ground state.", "The crystal lies 7 meV per atom above another structure of this formula, one from the Materials Project in space group C2/c."], "on_the_method": {"known_error": "We have no test on magnets or on bands as narrow as its electrons' and holes', whose masses depend strongly on the functional and the U, and whose real carriers often hop as small polarons."}}, "run_times": {"this_property": ["r²SCAN+U single point with band energies, 6 runs (14 atoms, 144 k-points, spin-polarised): from 13 s (bands at 1 k-point) to 37 s (bands at 320 k-points) on 16 vCPUs (AMD EPYC), summing to 2.5 min.", "BoltzTraP2, band interpolation and Boltzmann transport (14 atoms, 4 bands, 366 irreducible k-points): 5 s on 4 vCPUs (AMD EPYC).", "Together these used 41 vCPU-minutes."]}}